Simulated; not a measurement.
{"formula": "PdSn", "space_group": "Pnma", "property": "Seebeck coefficient against doping and temperature", "of": {"carriers": "holes"}, "method": {"name": "Boltzmann equation at a constant relaxation time, on HSE06's bands with spin–orbit coupling, as our own script fitted them to its levels and r²SCAN's", "program": "The DFT code and BoltzTraP2 26.3.1", "known_error": "In our tests on five undoped semimetals at 300 K, it had the wrong sign in two, and missed the measured coefficients by 8 to 79 μV/K, while it gave another, Fe₂VAl, a false gap of about 1 eV. In later tests with the DFT code on ScAs and WSi₂, whose bands overlap by over 1 eV, it had the right signs, and missed their small coefficients by up to 7 μV/K. Our only test on a doped crystal whose bands overlap by over 0.1 eV in r²SCAN was Cu₃SbSe₄, which is really a semiconductor, and there it missed measured coefficients by up to 370 μV/K."}, "notes": ["Each mass is that of one parabolic band with as many holes and the same conductivity or Seebeck coefficient. Those are of the holes alone, and count the undoped crystal's own among them. The Seebeck mass is null where no such band was found.", "The values without an axis are for grains of all orientations side by side.", "While one sign of carrier conducts, the coefficient depends on how the relaxation time changes with energy, and not on its length. The second set of values has scattering in proportion to the density of states, which in doped crystals missed measurements by more, nearly always falling short, and sometimes had the wrong sign. Among undoped semimetals it had the measured sign in CoSi, NbP, NbAs, TaAs and ScAs, but on r²SCAN's bands not in Fe₂VAl.", "Doping only moves the Fermi level in the static crystal's bands, which is crude at 10²¹ per cm³. Phonon drag and polarons are left out, and whether the crystal can be so doped or so heated isn't calculated."], "caution": "Some of these results are doubtful; see the notes after them.", "structure": {"cell": {"a": 6.095, "b": 3.945, "c": 6.478}, "sites": [["Pd", "4c", 0.009, 0.25, 0.1924], ["Sn", "4c", 0.1927, 0.25, 0.5916]], "relaxed_in": "r²SCAN", "starting_structure": "a measured one from the Crystallography Open Database"}, "values": {"seebeck_coefficient_microvolt_per_K": null}, "ground_state": {"method": "r²SCAN", "program": "dft", "energy_above_hull_meV_per_atom": 0, "magnetic_order": "none"}, "notes_on_the_results": {"notes": ["The interpolation misses further points by about 25 meV and puts a band edge 73 meV beyond every calculated level, which is more than our check allows. So the figures are only a guide, and aren't counted as this crystal's values.", "The bands are r²SCAN's, corrected by a fit to HSE06's own levels at 54 k-points. Near the edges the fit misses a point that is left out of it by about 19 meV, on average.", "The bands have an overlap of 2.49 eV, against an overlap of 2.09 eV in r²SCAN with spin–orbit coupling. A narrow gap or an overlap can change much with the method, and these results with it.", "Within 0.3 eV of their top, the valence bands have maxima at a point near k = (0.42, 0, 0.25) (4 valleys). Here k is in the reciprocal axes of the conventional cell. Valleys with a barrier of under 15 meV between them count as one.", "BoltzTraP2 interpolated the bands from 810 k-points that symmetry leaves distinct, and misses further points in and around the overlap by about 25 meV.", "If the real crystal has a gap, even HSE06 may leave it too narrow or closed, since the structure was relaxed without one, which can move the bonds that set it.", "The undoped crystal's own electrons and holes change the coefficient by 10 μV/K or more up to 10²¹ per cm³ at 300 K, up to 10²¹ at 600 K and up to 10²¹ at 900 K, and the second set's often at heavier doping and lower temperature too. Those values, of which some even have their sign reversed, hang on the overlap, and on giving electrons and holes the same relaxation time.", "The undoped values hang on the overlap, and the coefficient above all on the assumption that electrons and holes have the same relaxation time.", "No doping that was calculated gives the coefficient the carriers' own sign, so they have no power factor.", "The remaining notes are on the crystal's structure and ground state.", "Learned potentials relaxed some other structures of this formula and put them higher, and DFT didn't calculate them, so one may still be lower."]}, "run_times": {"this_property": ["r²SCAN+SOC single point with band energies, 14 runs (8 atoms, 350 k-points): from 28 s (bands at 5 k-points) to 50 s (bands at 95 k-points) on 16 vCPUs (AMD EPYC), summing to 9.4 min.", "Gaussian-process model of a hybrid's correction to the bands, 4 runs: 1 s each on 4 vCPUs (Intel Xeon), summing to 4 s.", "HSE06+SOC single point with band energies, 4 runs (8 atoms, 45 k-points, light settings): from 4.6 min (bands at 9 k-points) to 7.6 min (bands at 12 k-points) on 16 vCPUs (AMD EPYC), summing to 25 min.", "BoltzTraP2, band interpolation and Boltzmann transport (8 atoms, 11 bands, 810 irreducible k-points): 28 s on 4 vCPUs (Intel Xeon).", "BoltzTraP2, band interpolation and search for valleys (8 atoms, 11 bands, 810 irreducible k-points): 25 s on 4 vCPUs (Intel Xeon).", "Together these used 9.2 vCPU-hours."]}}